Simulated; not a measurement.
{"formula": "C20H17NO", "space_group": "P-1", "property": "band gap", "method": {"name": "HSE06, without phonons or spin–orbit coupling, but for the values that name the coupling", "program": "dft", "known_error": "In our tests on crystals of molecules or rare-gas atoms, HSE06's gap was 2 to 4.6 eV narrower than our G₀W₀'s and 3.8 narrower than one measured band gap, though 0.3 above one edge of absorption."}, "notes": ["HSE06's band edges were sought on its k-mesh, at points where the ground state's bands lie at or near their edges, and where its own levels pointed to a narrower gap. So a place that symmetry doesn't fix is usually taken from those bands, and is only rough.", "Coordinates of k are in the reciprocal axes of the conventional cell."], "structure": {"cell": {"a": 7.635, "b": 10.1, "c": 11.23, "alpha": 115.61, "beta": 111.42, "gamma": 90.59}, "sites": [["C", "2i", 0.0509, 0.4271, 0.1219], ["C", "2i", 0.0648, 0.6421, 0.3857], ["C", "2i", 0.0966, 0.4732, 0.7088], ["C", "2i", 0.1005, 0.5827, 0.8401], ["C", "2i", 0.1809, 0.9081, 0.801], ["C", "2i", 0.2101, 0.5443, 0.2156], ["C", "2i", 0.2175, 0.6506, 0.3485], ["C", "2i", 0.2206, 0.0585, 0.6793], ["C", "2i", 0.2432, 0.0512, 0.8051], ["C", "2i", 0.2649, 0.481, 0.6731], ["C", "2i", 0.2831, 0.2028, 0.5593], ["C", "2i", 0.2865, 0.3421, 0.559], ["C", "2i", 0.2862, 0.0775, 0.4401], ["C", "2i", 0.2928, 0.1914, 0.6881], ["C", "2i", 0.2797, 0.9482, 0.19], ["C", "2i", 0.2952, 0.0867, 0.3221], ["C", "2i", 0.3073, 0.3531, 0.4451], ["C", "2i", 0.3123, 0.2276, 0.3286], ["C", "2i", 0.3334, 0.1823, 0.9358], ["C", "2i", 0.397, 0.3111, 0.9352], ["H", "2i", 0.045, 0.3447, 0.018], ["H", "2i", 0.0719, 0.7236, 0.49], ["H", "2i", 0.0573, 0.836, 0.7011], ["H", "2i", 0.1437, 0.9288, 0.8917], ["H", "2i", 0.1462, 0.9611, 0.5746], ["H", "2i", 0.1313, 0.9115, 0.1082], ["H", "2i", 0.2256, 0.6726, 0.9126], ["H", "2i", 0.2959, 0.8441, 0.8072], ["H", "2i", 0.2853, 0.9701, 0.4401], ["H", "2i", 0.3158, 0.4612, 0.4473], ["H", "2i", 0.3288, 0.5525, 0.1862], ["H", "2i", 0.3441, 0.7387, 0.4241], ["H", "2i", 0.3282, 0.2408, 0.2421], ["H", "2i", 0.3174, 0.8556, 0.2135], ["H", "2i", 0.3567, 0.1851, 0.0381], ["H", "2i", 0.3708, 0.9683, 0.1416], ["H", "2i", 0.467, 0.4142, 0.0361], ["O", "2i", 0.376, 0.5998, 0.7276], ["N", "2i", 0.3805, 0.3163, 0.8151]], "relaxed_in": "r²SCAN+rVV10", "starting_structure": "a measured one from the Crystallography Open Database"}, "values": {"band_gap_eV": 4.04, "gap_type": "indirect, but nearly direct", "valence_top_at": "zone-boundary point k = (0.5, 0, 0)", "conduction_bottom_at": "near k = (0.17, 0.25, 0.08)", "least_direct_gap_eV": 4.06, "least_direct_gap_at": "zone-boundary point k = (0.5, 0, 0)", "band_gap_with_spin_orbit_eV": 4.04}, "ground_state": {"method": "r²SCAN+rVV10", "program": "dft", "energy_above_hull_meV_per_atom": 167, "band_gap_eV": 3.17, "magnetic_order": "none"}, "notes_on_the_results": {"notes": ["Spin–orbit coupling doesn't change the gap in r²SCAN on this structure, and so is taken not to change HSE06's.", "The remaining notes are on the crystal's structure and ground state.", "Its volume ends 9% smaller than in the measured structure from which it began. The calculation leaves out thermal and zero-point expansion."]}, "run_times": {"this_property": ["HSE06 single point with band energies (78 atoms, 8 k-points, bands at 5 k-points): 39 s on 32 vCPUs (Intel Xeon).", "r²SCAN single point, 2 runs (78 atoms): 7 s (18 k-points) and 20 s (64 k-points) on 16 vCPUs (AMD EPYC).", "r²SCAN single point with band energies, 3 runs (78 atoms, 18 k-points): from 10 s (bands at 15 k-points) to 18 s (bands at 65 k-points) on 16 vCPUs (AMD EPYC), summing to 45 s.", "r²SCAN+SOC single point with band energies (78 atoms, 18 k-points, with a search for the band edges over many further k-points): 22 s on 16 vCPUs (AMD EPYC).", "Together these used 46 vCPU-minutes.", "Of these, the runs added for a study of the band edges with spin–orbit coupling (methods run: r²SCAN, r²SCAN+SOC) used 25 vCPU-minutes.", "A calculation may also rest on runs that weren't added for it."]}}